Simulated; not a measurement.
{"formula": "NpPu4O10", "space_group": "I4/m", "property": "magnetic ground state among collinear orders", "method": {"name": "r²SCAN", "program": "dft", "known_error": "On compounds of Ce, Yb and the actinides in our tests, it told rightly whether a magnet has a net moment or is an antiferromagnet in 29 of 41, and gave moments to 30 of 43 that have no magnetic order."}, "notes": ["The moments are spins alone, and a site's is that within a sphere whose radius is about 0.4 of its atom's shortest bond.", "A label such as O1 counts that element's sites, in the structure's order.", "The values with spin–orbit coupling rest on a further run, with no atom moved and the spins started along c. All the others leave it out. A small change in an actinide's spin doesn't show that the coupling matters little.", "A partly filled 5f shell has several states in r²SCAN, and a calculation can end in one that is up to 0.1 eV per atom above the lowest, with another gap and another ranking of the magnetic orders.", "The moments on neptunium and plutonium are the spins alone, without the orbital moment, which opposes the spin and is usually as large or larger. The real moments on neptunium and plutonium, and their order, may be quite different, or they may vanish.", "r²SCAN puts the filled 5f levels of neptunium and plutonium too high and the empty ones too low, so the real gap may be much wider than r²SCAN's, as it was by 1.5 to 2 eV in our tests of three dioxides."], "caution": "Some of these results are doubtful; see the notes after them.", "structure": {"cell": {"a": 8.546, "c": 5.403}, "sites": [["Np", "2a", 0, 0, 0], ["Pu", "8h", 0.1991, 0.4005, 0], ["O", "4d", 0, 0.5, 0.25], ["O", "16i", 0.0992, 0.2005, 0.2489]], "relaxed_in": "r²SCAN", "starting_structure": "a guess, made by putting other elements into another crystal's structure, and relaxing or resizing it with learned potentials"}, "values": {"magnetic_order": "ferromagnetic", "kind_of_order_is_decided_in_this_method": false, "net_moment_μB_per_formula_unit": 19.0, "magnetisation_T": 1.12, "site_moments_μB": {"Np": 2.63, "Pu": 3.67, "O1": -0.05, "O2": -0.03}, "with_spin_orbit": {"sizes_of_spin_moments_μB": {"Np": 2.5, "Pu": 3.51}, "net_spin_moment_μB_per_formula_unit": 18.28}, "without_it_on_the_same_k_points": {"sizes_of_spin_moments_μB": {"Np": 2.63, "Pu": 3.67}, "net_spin_moment_μB_per_formula_unit": 19.0}, "list_of_orders_from_another_structure_or_filling": [{"order": "spins opposed in 1/3 of the Pu–Pu pairs at 3.82 Å and 1/3 of the Np–Pu pairs at 3.82 Å", "energy_meV_per_magnetic_atom": -33}, {"order": "parallel spins", "energy_meV_per_magnetic_atom": 0}, {"order": "spins opposed in 4/9 of the Pu–Pu pairs at 3.82 Å and half of the Np–Pu pairs at 3.82 Å", "energy_meV_per_magnetic_atom": 5.6}, {"order": "Np opposed to Pu (spins opposed in none of the Pu–Pu pairs at 3.82 Å and all of the Np–Pu pairs at 3.82 Å)", "energy_meV_per_magnetic_atom": 13.3}]}, "ground_state": {"method": "r²SCAN", "program": "dft", "energy_above_hull_meV_per_atom": 0}, "notes_on_the_results": {"notes": ["Opposed spins lay about as low or lower in the rougher runs, and that order may not have been relaxed in the structure by which parallel spins then gained, so the kind of order isn't decided.", "By their coarse meshes of k-points, the list's energies can be several meV off.", "This is the lowest state found from 11 collinear starts. The list's distances and energies, per Np or Pu atom, are from rougher runs with fewer k-points, on the structure to which parallel spins first relaxed. With the two compared states relaxed and with the full k-points, the best other state lies 6.2 meV per Np or Pu atom higher. The list leaves out further states, from +7.7 up.", "Parallel spins gain 47 meV per Np or Pu atom by a distortion that changes the crystal's symmetry, to which an opposed order led, and the comparison allows for that. Much of that gain may come from another filling of the f orbitals, and not from the atoms' moves.", "A distortion to a lower symmetry shifts atoms by up to 0.03 Å, which is averaged out in the structure that is given. Before that averaging, Pu has 8 O at 2.32 to 2.39 Å.", "The list is from before parallel spins gained 47 meV per Np or Pu atom, so its differences hold much of that gain, and aren't couplings of the spins.", "The ground state's band edges weren't searched for again with spin–orbit coupling, so its gap with that may be too wide."]}}